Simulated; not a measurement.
{"formula": "Mg2V2O7", "space_group": "P2_1/c", "property": "point defect", "of": {"defect": "V vacancy", "site": ["V", "4e", 0.3595, 0.7419, 0.0308]}, "method": {"name": "HSE06 supercell at one k-point, with the atoms held where r²SCAN left them after a search in PBEsol, and corrected for its size", "program": "VASP 6.6.1, with our DFT code for the band gap and the permittivities, and pydefect 0.10.1 for the correction"}, "notes": ["Only the nearest neighbours are listed, so longer bonds may be left out.", "The remaining notes are on the crystal's structure and ground state.", "In our tests on thirteen oxides of pentavalent V, the gap in r²SCAN was from 13% narrower than the measured one to 30% wider, and more often wider."], "caution": "Some of these results are doubtful; see the notes after them.", "structure": {"cell": {"a": 6.602, "b": 8.388, "c": 9.457, "beta": 100.71}, "sites": [["Mg", "4e", 0.1469, 0.1215, 0.4637], ["Mg", "4e", 0.3077, 0.1105, 0.1811], ["V", "4e", 0.1931, 0.02, 0.8143], ["V", "4e", 0.3595, 0.7419, 0.0308], ["O", "4e", 0.0288, 0.0781, 0.2472], ["O", "4e", 0.149, 0.6216, 0.9956], ["O", "4e", 0.1718, 0.1309, 0.9598], ["O", "4e", 0.2519, 0.1406, 0.6845], ["O", "4e", 0.3226, 0.6278, 0.652], ["O", "4e", 0.3917, 0.6297, 0.3767], ["O", "4e", 0.4295, 0.1307, 0.399]], "relaxed_in": "r²SCAN", "starting_structure": "a measured one from the Crystallography Open Database"}, "values": {"host_band_gap_eV": 4.78, "stable_charges": null, "transition_levels": [{"charges": "+2/0", "above_valence_band_eV": null, "below_conduction_band_eV": null}, {"charges": "0/-1", "above_valence_band_eV": 3.24, "below_conduction_band_eV": 1.54}, {"charges": "-1/-3", "above_valence_band_eV": null, "below_conduction_band_eV": null}, {"charges": "-3/-5", "above_valence_band_eV": null, "below_conduction_band_eV": null}]}, "ground_state": {"method": "r²SCAN", "program": "our DFT code", "energy_above_hull_meV_per_atom": 0, "magnetic_order": "none"}, "notes_on_the_results": {"notes": ["Charges from +3 to −5 were calculated, in a supercell of 88 atoms whose images lie 10.5 Å apart. There, at one mean-value k-point, away from Γ, VASP relaxed 71 defect structures with PBEsol, and then, with r²SCAN, the best at each charge that the defect held. A relaxation stops, often at its first step in the second functional, once it is predicted to gain under 4 meV more in the first or 8 meV in the second, and that gain is counted. One that runs out of steps may have up to 50 meV left. The size correction (after Kumagai and Oba) uses a static permittivity of 7.2 to 9.2 by axis. Of two sites it is on the one that is lowest at a charge of −5, by 0.47 eV in PBEsol. Its other charges were started only there, and on another site its levels may differ.", "VASP then ran HSE06 on eight of the defect's structures and on the perfect cell, with the atoms held. Those are the states that were stable in r²SCAN or might become so, and the hybrid hasn't tested any other charge. The valence-band top is the perfect cell's highest level, moved by r²SCAN's step from its k-point to the true top, and the gap of 4.8 eV is HSE06's by our DFT code.", "At a charge of +1 its lowest structure was run only without spin, between two states that have spin. So a lower state there may have been missed, and the level that skips it isn't settled.", "A hybrid can put a charge's structures and spins in another order than r²SCAN does, and tends to favour bonds between anions. So any other one that r²SCAN had relaxed was to be repeated too, if by r²SCAN's differences of energy it would come within 0.2 eV of being stable in HSE06, within 0.5 eV at a charge that HSE06 hadn't yet run, or within 0.8 eV where it has more such bonds than r²SCAN's choice. That added one run, at a charge of +1, but that changes none of the stable states.", "As the Fermi level rises through the gap, the defect's charge seems to go from +2 to 0, then −1, then −3, then −5. (+2/0) isn't settled, and came out 1.09 eV above the valence-band top and 3.69 eV below the conduction-band bottom. It takes more than one electron at once, but there the charge +1 lies 0.03 eV higher, so near that a negative U isn't shown. (0/−1) lies 3.24 eV above the valence-band top and 1.54 eV below the conduction-band bottom.", "At a charge of −5, one O atom nearby moves 1.4 Å away from the site, and then has 1 V at 1.88 Å and 2 Mg at 2.03 Å, while 2 other O atoms move 0.9 to 1.2 Å. At a charge of −3, one O atom nearby moves 1.9 Å, and then has 1 O at 1.46 Å, while one other O atom moves 1.4 Å away from the site. At a charge of −1, one O atom nearby moves 1.8 Å, into the empty site, and then has 2 O at 1.46 Å. At a charge of 0, with one unpaired electron and 79% of the atoms' spin on two O, one O atom nearby moves 1.7 Å, into the empty site, and then has 2 O at 1.34 to 1.37 Å. At a charge of +2, with one unpaired electron and 92% of the atoms' spin on two O, one O atom nearby moves 1.9 Å, into the empty site, and then has 2 O at 1.36 to 1.58 Å, while one other O atom moves 1.6 Å towards the site, and 4 atoms have between them formed 3 O–O bonds of 1.26 to 1.58 Å.", "At a charge of −1, HSE06 leaves a force of 1.2 eV/Å, net of any in the perfect cell, on an atom, so that state might gain up to some tenths of an eV by relaxing.", "At a charge of −3 or above, the vacancy's holes can bond the anions around it in many ways. So further starting structures brought those anions together, or moved one towards the empty site. The most promising new structures, if any, were also relaxed in r²SCAN, and count where it finds them clearly lower. A still lower one isn't ruled out. That near the conduction-band bottom, and at so high a charge, (−3/−5) may not lie in the gap at all, given the error of the correction for the cell's size. At a charge of −5 the correction for the cell's size is 5.6 eV. It takes the charge as a point, and hasn't been tested here at so high a charge, so what rests on that state is less sure than usual.", "The study in r²SCAN has these doubts, which the hybrid hasn't tested. With the Fermi level at the conduction-band bottom, Mg on V's site and a distant vacancy of Mg together may cost less, so there this vacancy may turn into such a pair.", "In the study in r²SCAN, the last electron at a charge of −3 and −5 is bound hardly more deeply, if at all, than one that traps itself in the perfect crystal, which gains 0.86 eV with its self-interaction avoided. So it may belong or pass to the host, and those charges may not be stable. In such a compound of V, HSE06's gap may be too wide as well as too narrow, and the levels' depths err with it.", "Separate calculations, on this crystal or similar ones, suggest that, at a charge of −4 or −5, the vacancy may have a lower structure than this search found, in which an atom of another element has left its own site for the empty one. So the values that this is estimated to change most aren't given, and others may be off by some tenths of an eV. The other values and notes are for the structures that were found, which may persist behind a barrier that wasn't calculated.", "At one or more charges, the potentials at the distant atoms, on which the correction for the supercell's size is aligned, disagree among themselves. So that correction is unusually uncertain there, and the values that it's likeliest to spoil aren't given."], "on_the_method": {"known_error": "This sort of defect wasn't checked systematically, but donors' levels deeper than 0.1 eV were 0.3 eV from measured ones on average, and anion vacancies' 0.5 eV."}}, "run_times": {"this_property": ["Our DFT code, r²SCAN single point (44 atoms, 24 k-points): 8 s on 16 vCPUs (AMD EPYC).", "Our DFT code, HSE06 single point with band energies (44 atoms, 12 k-points, bands at 3 k-points): 3.8 min on 16 vCPUs (AMD EPYC).", "Our DFT code, r²SCAN single point with band energies (44 atoms, 36 k-points, bands at 4 k-points): 12 s on 16 vCPUs (AMD EPYC).", "Our DFT code, r²SCAN DFPT Γ-point phonons, permittivity and Born charges with their ground state (44 atoms, 24 k-points, further k-points of its own for the field's response): 3.5 min on 16 vCPUs (AMD EPYC).", "pydefect, finite-size charge corrections, 84 runs: 2 to 5 s each on 4 vCPUs, summing to 3.0 min.", "Its runs, timed or not, include those on the perfect crystal, and the semilocal search for the defect's structures."]}}